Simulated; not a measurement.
{"formula": "Pr(SO4)Cl", "space_group": "P2_1/c", "property": "orbital make-up of the electronic states", "method": {"name": "r²SCAN, with Löwdin's projections of the states", "program": "our DFT code", "known_error": "In our tests on 61 crystals, our DFT code and VASP agreed within 0.05 eV on a centre and 1 point on a share nine times in ten, but another choice of orbitals often changes a share by 10 to 60% of itself, and typically moves a centre by 0.1 eV, or by 0.3 for an early metal's d and 0.7 for a metal's p."}, "notes": ["Our DFT code projects the states on free atoms' orbitals, made orthogonal by Löwdin's method, and our own script averages over energy, so counts and shares are approximate.", "A shell's centre is the mean energy of the middle 80% of its filled states, over all its element's atoms, and its marks are the means around their 10% and 90% points. Its count includes its share of the bonds, so a formally empty shell has one too.", "What a shell has below the lowest energy that is counted, as in the 2s bands of N, O and F, is left out, so its count can be short.", "Energies are from the valence-band top, and states are counted down to −12 eV. A shell may have gaps between its marks, so its centre is a mean and needn't be a level. Weight in a distant band can pull a mark far out, and the centre too.", "The shares of the highest filled and the lowest empty state are means over any states that are degenerate with them. Those within 0.3 eV can differ, since a flatter band nearby can outweigh that state.", "The rest of the states lies in shells that aren't named, such as most elements' outer s, or in no orbital, as between the atoms. Most metals' empty p shells aren't projected on, so their neighbours' counts and shares take in part of that weight.", "The d shell of Pr is wide enough to take in part of the neighbours' states, so its weight in the filled states can be too high.", "The remaining notes are on the crystal's structure and ground state.", "Pr is calculated as trivalent, with its 4f electrons held in the core, so their moment and levels are left out. Its PAW file is pslibrary's, regenerated with an added f projector that was set by agreement with VASP.", "Pr's filled 4f level can really lie above the anions' bands, and narrow the gap greatly.", "The gap in r²SCAN is usually too narrow, unless a real 4f level lies inside it."], "values": {"filled_shells": {"Pr 5d": {"electrons_per_atom": 1.1, "centre_eV": -3.25, "lower_mark_eV": -7.2, "upper_mark_eV": -1.0}, "S 3p": {"electrons_per_atom": 1.2, "centre_eV": -6.34, "lower_mark_eV": -6.7, "upper_mark_eV": -4.3}, "Cl 3p": {"electrons_per_atom": 5.4, "centre_eV": -1.26, "lower_mark_eV": -2.3, "upper_mark_eV": -0.4}, "O 2p": {"electrons_per_atom": 4.8, "centre_eV": -2.96, "lower_mark_eV": -6.8, "upper_mark_eV": -0.5}}, "shares_within_0.3_eV_of_the_valence_band_top_percent": {"O 2p": 64, "Cl 3p": 33, "Pr 5d": 1, "the rest": 1}, "shares_within_0.3_eV_of_the_conduction_band_bottom_percent": {"Pr 5d": 81, "S 3p": 6, "O 2p": 3, "Cl 3p": 1, "the rest": 9}, "shares_of_the_highest_filled_state_percent": {"Cl 3p": 87, "O 2p": 11, "Pr 5d": 1, "the rest": 1}, "shares_of_the_lowest_empty_state_percent": {"Pr 5d": 81, "S 3p": 8, "O 2p": 2, "Cl 3p": 1, "the rest": 9}}, "structure": {"cell": {"a": 6.702, "b": 8.12, "c": 8.584, "beta": 114.07}, "sites": [["Pr", "4e", 0.1141, 0.1954, 0.2243], ["S", "4e", 0.278, 0.583, 0.0652], ["Cl", "4e", 0.2324, 0.0358, 0.9717], ["O", "4e", 0.1273, 0.6854, 0.112], ["O", "4e", 0.1768, 0.5821, 0.8726], ["O", "4e", 0.2892, 0.0877, 0.6236], ["O", "4e", 0.494, 0.6573, 0.1266]], "relaxed_in": "r²SCAN", "starting_structure": "a calculated one from the Materials Project"}, "ground_state": {"method": "r²SCAN", "program": "our DFT code", "energy_above_hull_meV_per_atom": 0, "magnetic_order_without_4f_moments": "none"}, "run_times": {"this_property": ["Our DFT code, r²SCAN single point with density of states (28 atoms, 48 k-points, 441-point k-mesh for the density of states): 60 s on 16 vCPUs (AMD EPYC)."]}}